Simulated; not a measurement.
{"formula": "IrO3", "space_group": "P6_322", "property": "Bader charges", "method": {"name": "r²SCAN, with Bader's analysis of the density", "program": "our DFT code", "known_error": "In our tests on over 100 crystals, our DFT code's and VASP's mean charges of an element differed by 0.01 e in the median, and by about 0.3 e at most, in perchlorates, where our DFT code's match a calculation with all the electrons."}, "notes": ["A Bader charge is not an oxidation state: in a salt it's usually smaller, and in an alloy it also counts how the atoms share the space.", "Our own script averages the atoms' charges, and gives any maximum of the density on a bond between two like atoms of a non-metal or metalloid to those atoms.", "Electrons between the atoms, as in an electride, count as an atom's unless the density has a maximum there.", "The values leave out spin–orbit coupling."], "structure": {"cell": {"a": 4.719, "c": 4.338}, "sites": [["Ir", "2c", "1/3", "2/3", 0.25], ["O", "6g", 0.3378, 0, 0]], "relaxed_in": "r²SCAN", "starting_structure": "a calculated one from the Alexandria database"}, "values": {"mean_charges_e": {"Ir": 2.3, "O": -0.77}, "mean_basin_volumes_Å3": {"Ir": 10.3, "O": 10.5}}, "ground_state": {"method": "r²SCAN", "program": "our DFT code", "energy_above_hull_meV_per_atom": 106, "magnetic_order": "none"}, "run_times": {"this_property": ["Our DFT code, r²SCAN single point with Bader charges (8 atoms, 1,452 k-points): 15 s on 4 vCPUs (AMD EPYC)."]}}